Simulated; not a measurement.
{"formula": "FeTe2", "space_group": "Pnnm", "property": "point defect", "of": {"defect": "Se on Te's site"}, "method": {"name": "r²SCAN supercell at one k-point, searched from several starting structures in PBEsol, corrected for its size, and set against HSE06's band edges", "program": "VASP 6.6.1, with our DFT code for the band edges and the permittivity, and pydefect 0.10.1 for the correction", "known_error": "This sort of defect wasn't checked systematically, but donors' levels deeper than 0.1 eV were 0.4 eV from measured ones on average, and anion vacancies' 0.6 eV; formation energies were 0.5 eV off for Schottky and Frenkel pairs, nearly all in halides, and a like calculation of neutral oxygen vacancies was 0.8 eV off."}, "notes": ["Charges from +2 to −2 were calculated, in a supercell of 48 atoms whose images lie 10.5 Å apart. There, at one mean-value k-point, away from Γ, VASP relaxed 15 defect structures with PBEsol, and then, with r²SCAN, the best at each charge that the defect held. A relaxation stops, often at its first step in the second functional, once it is predicted to gain under 4 meV more in the first or 8 meV in the second, and that gain is counted. One that runs out of steps may have up to 50 meV left. The size correction (after Kumagai and Oba) uses a static permittivity of 21 to 32 by axis.", "An electron that might trap itself beside it wasn't sought. Only the nearest neighbours are listed, so longer bonds may be left out. HSE06 may make the gap of a non-magnetic compound of Fe far too wide, as it does pyrite's by over 1 eV, so levels may lie nearer one edge or both than is given. The edges' error also passes into the formation energies of charged states, and of those with a shallow or localised carrier."], "caution": "The crystal's structure or ground state is in some doubt; see the notes after the results.", "structure": {"cell": {"a": 5.246, "b": 6.246, "c": 3.88}, "sites": [["Fe", "2a", 0, 0, 0], ["Te", "4g", 0.2241, 0.363, 0]], "relaxed_in": "r²SCAN", "starting_structure": "a calculated one from the Materials Project"}, "values": {"host_band_gap_eV": 1.09, "stable_charges": [0], "transition_levels": [], "formation_energy_with_fermi_level_at_valence_band_top_eV": {"0": 0.47}, "formation_energy_with_fermi_level_in_mid_gap_eV": 0.47, "growth_for_these_energies": {"favours_the_defect": "most", "chemical_potentials_from_elements_at_0_K_eV": {"Se": -0.56, "Te": 0.0}, "in_equilibrium_with": ["the phases into which the crystal would decompose, in its place", "elemental Te", "solid FeTe from the Materials Project", "solid Fe₄Se₅ from our own calculations"]}}, "ground_state": {"method": "r²SCAN", "program": "our DFT code", "energy_above_hull_meV_per_atom": 25, "magnetic_order": "none"}, "notes_on_the_results": {"notes": ["Aligned by the mean electrostatic potential, HSE06's valence-band top lies 0.34 eV below r²SCAN's, and its conduction-band bottom 0.35 eV above r²SCAN's, whose gap is 0.40 eV with the supercell's settings. These values leave out spin–orbit coupling, which narrows the ground state's gap by 0.02 eV. Unless it is said below, a deep level stays put while those edges move, so its depth changes by that edge's shift.", "The defect is neutral at every Fermi level, with no level in the gap.", "At a charge of 0, it has 3 Fe at 2.49 Å and 1 Te at 2.88 Å, where Te had 3 Fe at 2.56 Å and 1 Te at 2.91 Å.", "These energies put the crystal 25 meV per atom above its competing phases of other formulas, which is within the functional's error, so it is taken as level with them, which narrows the chemical potentials' range or fixes them.", "The remaining notes are on the crystal's structure and ground state.", "In r²SCAN, a gap as narrow as this crystal's is often half the real one, or less."]}, "run_times": {"this_property": ["Our DFT code, r²SCAN single point (6 atoms, 72 k-points): 6 s on 4 vCPUs (AMD EPYC).", "Our DFT code, HSE06 single point with band energies (6 atoms, 175 k-points, bands at 8 k-points): 2.1 min on 16 vCPUs (AMD EPYC).", "Our DFT code, r²SCAN single point with band energies (6 atoms, 180 k-points, bands at 4 k-points): 8 s on 4 vCPUs (AMD EPYC).", "Our DFT code, r²SCAN DFPT Γ-point phonons, permittivity and Born charges with their ground state (6 atoms, 200 k-points, further k-points of its own for the field's response): 41 s on 16 vCPUs (AMD EPYC).", "pydefect, finite-size charge corrections, 12 runs: 2 to 4 s each on 4 vCPUs (AMD EPYC), summing to 36 s.", "Its runs, timed or not, include those on the perfect crystal, and any on an element, but not those behind its hull of competing phases."]}}